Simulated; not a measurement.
{"material": "amorphous Ti₇₅Ge₁₅Pb₁₀ oxide", "family": "optical oxide films and glasses", "design": {"base": "Ti", "second": "Ge", "second_percent": 15, "third": "Pb", "third_percent": 10, "fourth": null, "fourth_percent": 0}, "nominal_atomic_percent": {"Ge": 5.17, "O": 65.52, "Pb": 3.45, "Ti": 25.86}, "method": "One cell of this glass, which learned potentials quenched from the melt and DFT then relaxed. One cell's values scatter about the glass's. Springs kept the hot anions from pairing. So fast a quench leaves more disorder than a real glass has, and the composition may really crystallise or unmix. VASP then calculated the cells in r²SCAN+rVV10 at one k-point, without spin. A cell counts as relaxed if no force is over 0.15 eV/Å. A learned potential proposes how the ions follow a strain or a field, and directions in which it slides are pinned. That can leave one cell's modulus a fifth too high. The moduli are Voigt's averages, an upper bound. Neighbours are counted within 1.32 times the cation's usual distance to its three nearest anions, and their means are over the cations. The mean bond length averages each kind of bond's median. The formation energy is from the elements' crystals and molecules, whose runs had their own cutoff and k-meshes, with no correction. The electrons' responses are plain r²SCAN's. The spectrum is of independent electrons on a finer mesh, with the empty bands raised by HSE06's shift. Tauc's line is fitted where α is 30,000 to 200,000 per cm, and no gap is given where it ends well below the cells' lowest transitions. The index is at 633 nm, from ε∞ in a finite field, with that spectrum's dispersion.", "check_against_measurements": {"summary": "Against measurements on dense films and bulk glasses of oxides and oxynitrides, this method's mean error, and its root-mean-square error in a change, were: density 1% low and 5% (45 cases); Young's modulus 18% low and 21% (29 cases); index 1% high and 3% (34 cases); dielectric constant κ 3% low and 37% (76 cases); Tauc gap 13% low and 23% (31 cases, and 1 with no value). Over amorphous materials of all sorts, they were 1% high and 2% for 50 bond lengths, and 1% high and 13% for 53 coordination numbers. No formation energy or thermal conductivity was compared.", "properties": {"density": {"bar": "met", "least_change_taken_as_resolved": "12%"}, "Young's modulus": {"bar": "missed, with an error in a change of 21% (23% among films), against a bar of 11% and 64% for predicting no change", "least_change_taken_as_resolved": "26%"}, "refractive index": {"bar": "missed, with an error in a change of 4.1% among films, against a bar of 3.5% and 19% for predicting no change", "least_change_taken_as_resolved": "7%"}, "dielectric constant κ": {"bar": "missed, with an error in a change of 37% (45% among films), against a bar of 15% and 90% for predicting no change", "least_change_taken_as_resolved": "57%"}, "Tauc gap": {"bar": "missed, with an error in a change of 23%, against a bar of 9% and 39% for predicting no change", "least_change_taken_as_resolved": "26%"}, "mean bond length": {"bar": "missed, with an error in a change of 2.7% among films, against a bar of 2% and 22% for predicting no change", "least_change_taken_as_resolved": "4%"}, "mean coordination number": {"bar": "missed, with an error in a change of 13% (15% among films), against a bar of 10% and 69% for predicting no change", "least_change_taken_as_resolved": "17%"}}}, "atoms_in_the_cell": {"Ge": 5, "O": 66, "Pb": 4, "Ti": 26}, "density_g_per_cm3": 4.325, "youngs_modulus_gpa": 59.71, "mean_coordination": 5.286, "mean_bond_length_angstrom": 2.0, "formation_energy_ev_per_atom": -2.906, "bulk_modulus_gpa": 46.047, "shear_modulus_gpa": 23.254, "failures": [], "structure_from_the_learned_potential": {"cubic_cell_side_angstrom": 11.022, "positions_angstrom": {"Ge": [[4.58, 6.402, 1.356], [2.051, 10.203, 0.423], [0.928, 7.195, 6.095], [3.011, 8.945, 7.087], [6.505, 7.185, 3.885]], "O": [[9.911, 1.14, 2.874], [6.373, 5.405, 4.113], [8.313, 2.323, 8.596], [3.53, 7.315, 6.526], [6.927, 6.32, 10.73], [1.323, 5.543, 6.643], [3.523, 9.112, 8.736], [6.21, 4.354, 9.428], [1.679, 10.358, 2.132], [7.173, 2.927, 1.367], [3.766, 3.975, 8.041], [0.807, 5.589, 0.886], [3.33, 3.364, 2.776], [8.936, 5.202, 5.23], [8.645, 1.459, 5.43], [3.424, 6.485, 2.691], [6.106, 10.794, 9.87], [10.026, 3.629, 7.185], [6.027, 7.204, 2.104], [9.655, 7.03, 0.617], [1.153, 0.675, 7.293], [10.901, 3.33, 4.987], [5.692, 2.783, 3.879], [1.848, 8.523, 10.915], [7.465, 7.268, 5.444], [10.265, 7.536, 5.914], [3.184, 1.178, 9.093], [8.138, 7.588, 3.109], [1.218, 3.254, 8.368], [4.719, 2.265, 0.353], [8.125, 5.258, 1.551], [6.895, 0.402, 7.002], [10.833, 4.813, 9.841], [2.124, 3.256, 0.032], [4.42, 7.801, 0.268], [10.506, 6.164, 3.348], [5.674, 1.956, 8.822], [8.706, 4.085, 10.414], [3.298, 10.223, 5.96], [10.605, 1.75, 9.579], [7.984, 5.862, 7.835], [4.981, 7.91, 4.428], [1.276, 8.571, 7.133], [6.295, 0.176, 4.368], [10.159, 9.356, 3.797], [1.802, 7.311, 4.571], [3.659, 4.913, 5.082], [8.887, 1.253, 0.447], [3.706, 10.733, 0.311], [0.76, 0.221, 4.638], [4.999, 2.379, 6.204], [8.682, 10.519, 9.353], [5.417, 4.722, 1.448], [8.339, 3.267, 3.58], [5.585, 5.418, 7.112], [1.017, 0.086, 10.34], [2.273, 6.224, 9.084], [6.869, 8.126, 8.764], [10.341, 10.134, 1.05], [4.628, 6.659, 8.946], [7.594, 8.887, 0.556], [3.419, 1.18, 4.293], [2.245, 2.717, 5.79], [7.271, 3.539, 6.287], [10.3, 3.591, 1.566], [3.396, 5.383, 0.279]], "Pb": [[4.465, 10.324, 3.449], [0.887, 4.272, 3.1], [9.932, 10.407, 5.882], [0.616, 7.688, 1.945]], "Ti": [[9.903, 5.164, 0.511], [9.836, 3.298, 9.002], [1.634, 4.889, 10.405], [9.106, 3.223, 5.443], [6.988, 4.371, 0.072], [1.415, 1.439, 8.893], [5.46, 3.438, 7.689], [7.895, 7.192, 1.226], [7.271, 9.384, 9.926], [8.998, 2.375, 1.934], [10.899, 10.633, 2.82], [6.722, 3.937, 2.968], [7.319, 5.485, 6.213], [9.332, 6.85, 4.485], [6.672, 1.455, 5.459], [7.238, 0.924, 8.645], [4.566, 0.903, 10.192], [3.642, 5.761, 7.697], [0.874, 3.75, 6.609], [3.901, 2.981, 4.6], [6.527, 6.288, 8.878], [3.263, 7.71, 9.922], [9.974, 0.164, 10.631], [3.7, 3.581, 1.026], [3.553, 6.637, 4.521], [2.13, 0.749, 5.616]]}}, "structure_relaxed_by_dft": {"cubic_cell_side_angstrom": 11.027, "positions_angstrom": {"Ge": [[4.558, 6.38, 1.361], [2.048, 10.236, 0.395], [0.888, 7.21, 6.087], [2.992, 8.952, 7.095], [6.494, 7.181, 3.9]], "O": [[9.863, 1.098, 2.889], [6.4, 5.4, 4.12], [8.28, 2.334, 8.6], [3.503, 7.312, 6.537], [6.908, 6.3, 10.764], [1.255, 5.537, 6.587], [3.527, 9.108, 8.744], [6.221, 4.343, 9.431], [1.689, 10.396, 2.113], [7.172, 2.914, 1.39], [3.823, 3.995, 8.022], [0.821, 5.546, 0.855], [3.339, 3.338, 2.767], [8.961, 5.203, 5.249], [8.629, 1.459, 5.436], [3.376, 6.476, 2.688], [6.139, 10.803, 9.899], [10.054, 3.608, 7.202], [6.016, 7.175, 2.116], [9.652, 6.995, 0.658], [1.112, 0.826, 7.285], [10.905, 3.287, 4.997], [5.713, 2.788, 3.911], [1.826, 8.558, 10.884], [7.452, 7.263, 5.471], [10.23, 7.57, 5.902], [3.193, 1.182, 9.075], [8.126, 7.602, 3.124], [1.32, 3.361, 8.412], [4.754, 2.286, 0.302], [8.099, 5.241, 1.599], [6.9, 0.379, 7.001], [10.814, 4.826, 9.843], [2.122, 3.214, 0.005], [4.362, 7.801, 0.305], [10.512, 6.16, 3.351], [5.677, 1.932, 8.795], [8.685, 4.097, 10.459], [3.255, 10.253, 5.982], [10.619, 1.842, 9.591], [8.033, 5.824, 7.886], [4.96, 7.894, 4.443], [1.252, 8.583, 7.135], [6.256, 0.161, 4.365], [10.204, 9.318, 3.738], [1.785, 7.347, 4.569], [3.69, 4.92, 5.06], [8.894, 1.276, 0.414], [3.714, 10.748, 0.289], [0.757, 0.226, 4.625], [5.008, 2.357, 6.214], [8.712, 10.528, 9.344], [5.404, 4.705, 1.463], [8.358, 3.273, 3.591], [5.621, 5.466, 7.119], [1.024, 0.149, 10.326], [2.287, 6.223, 9.07], [6.925, 8.12, 8.796], [10.352, 10.172, 1.009], [4.66, 6.665, 8.994], [7.62, 8.87, 0.565], [3.414, 1.183, 4.3], [2.265, 2.757, 5.764], [7.268, 3.553, 6.314], [10.299, 3.576, 1.589], [3.396, 5.339, 0.257]], "Pb": [[4.412, 10.301, 3.467], [0.895, 4.254, 3.126], [9.939, 10.396, 5.844], [0.718, 7.646, 1.982]], "Ti": [[9.928, 5.151, 0.528], [9.769, 3.34, 9.02], [1.63, 4.842, 10.34], [9.121, 3.214, 5.458], [6.954, 4.36, 0.088], [1.435, 1.528, 8.91], [5.514, 3.43, 7.677], [7.891, 7.164, 1.252], [7.32, 9.395, 9.954], [8.99, 2.354, 1.934], [10.903, 10.632, 2.785], [6.751, 3.944, 2.982], [7.359, 5.496, 6.25], [9.326, 6.848, 4.472], [6.655, 1.435, 5.453], [7.241, 0.907, 8.64], [4.578, 0.9, 10.176], [3.717, 5.78, 7.714], [0.882, 3.743, 6.635], [3.923, 2.988, 4.593], [6.555, 6.299, 8.903], [3.239, 7.708, 9.933], [10.004, 0.201, 10.605], [3.689, 3.556, 1.006], [3.528, 6.642, 4.52], [2.112, 0.784, 5.61]]}}, "run_times": ["melt and quench on the learned potential PET-MAD-S 1.6 (with VASP's single points, to correct its pressure), 6 runs (99 to 102 atoms): 4,293 to 11,618 s each on 4 vCPUs (AMD EPYC, Intel Xeon).", "r²SCAN+rVV10 relaxation in VASP, 6 runs (99 to 102 atoms): 1,736 to 3,797 s each on 16 vCPUs (AMD EPYC, Intel Xeon).", "r²SCAN response to a field in VASP, 4 runs (99 to 102 atoms): 1,039 to 3,180 s each on 16 vCPUs (AMD EPYC, Intel Xeon).", "r²SCAN+rVV10 force constants in VASP, 4 runs (99 to 102 atoms): 1,199 to 2,330 s each on 16 vCPUs (AMD EPYC, Intel Xeon).", "r²SCAN+rVV10 elastic constants in VASP, 6 runs (99 to 102 atoms): 2,092 to 5,696 s each on 16 vCPUs (AMD EPYC, Intel Xeon).", "HSE06 levels in VASP, 4 runs (99 to 102 atoms): 241 to 342 s each on 16 vCPUs (AMD EPYC, Intel Xeon).", "r²SCAN optical spectrum in VASP, 4 runs (99 to 102 atoms): 700 to 1,074 s each on 16 vCPUs (Intel Xeon).", "r²SCAN response to a field in VASP (again, by damped steps, as the Born charges had missed their sum rule) (101 atoms): 3,741 s on 16 vCPUs (AMD EPYC)."]}